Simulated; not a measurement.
{"formula": "Ca2Cu3Si2", "space_group": "C2/m", "property": "plasma frequency and Fermi velocity", "method": {"name": "r²SCAN", "program": "The DFT code and BoltzTraP2 26.3.1", "known_error": "In our tests on 28 metals, its plasma frequencies missed the measured ones by 13% in the median and were mostly too high, most of all in the magnets Fe and FeSn, at 1.7 and 2.6 times the measured."}, "notes": ["BoltzTraP2 interpolated the bands from 1274 irreducible k-points. The sums over the Fermi surface are at 300 K, without spin–orbit coupling. The plasma frequency is Drude's, unscreened. All electrons are taken to have one mean free path λ, which isn't calculated. Correlations that make electrons heavier are left out."], "values": {"plasma_frequency_eV": 4.03, "rms_fermi_velocity_1e5_m_per_s": 5.21, "resistivity_times_mean_free_path_1e-16_ohm_m2": 16.9, "lowest_plasma_frequency_eV": 3.06, "highest_plasma_frequency_eV": 4.69, "resistivity_times_mean_free_path_along_best_axis_1e-16_ohm_m2": 13.5, "resistivity_times_mean_free_path_along_worst_axis_1e-16_ohm_m2": 26.8}, "structure": {"cell": {"a": 10.691, "b": 3.917, "c": 6.842, "beta": 120.34}, "sites": [["Ca", "4i", 0.3645, 0, 0.2433], ["Cu", "2a", 0, 0, 0], ["Cu", "4i", 0.1515, 0, 0.4219], ["Si", "4i", 0.3632, 0, 0.7966]], "relaxed_in": "r²SCAN", "starting_structure": "a calculated one from the Alexandria database"}, "ground_state": {"method": "r²SCAN", "program": "dft", "energy_above_hull_meV_per_atom": 68, "magnetic_order": "none"}, "notes_on_the_results": {"notes": ["The plasma frequency is 4.69 eV along b, 4.18 at 15° from [101] and 3.06 at 13° from [10−1], with a root mean square of 4.03. On their own k-mesh, these sums have 0.41 states per eV and atom at the Fermi level.", "The resistivity times λ is 13.5 × 10⁻¹⁶ Ω m² along b, 15.2 at 13° from [101] and 26.8 at 16° from [10−1], with a harmonic mean of 16.9."]}, "run_times": {"this_property": ["r²SCAN single point with band energies, 5 runs (7 atoms, 400 k-points): from 10 s (bands at 176 k-points) to 14 s (bands at 1,274 k-points) on 16 vCPUs (AMD EPYC), summing to 59 s.", "BoltzTraP2, band interpolation and Boltzmann transport, 3 runs (7 atoms, 4 bands): from 7 s (176 irreducible k-points) to 13 s (1,274 irreducible k-points) on 4 vCPUs (Intel Xeon), summing to 28 s.", "Together these used 18 vCPU-minutes."]}}